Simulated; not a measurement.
{"fragment": "HCl", "formula": "HCl", "face": "RhAl(110)", "about": "Part of a network of reactions for the thermal atomic layer deposition of RhAl on itself. The slab was cut from the crystal at rev-vdW-DF2's lattice (a = 2.990 Å), and is 6.4 Å thick, with its lowest 50% of atoms held and Al and Rh outermost. In rev-vdW-DF2 it had the lowest surface energy of 8 endings of 5 low-index faces that aren't polar, each in its smallest cell, at chemical potentials midway between those of the film's equilibria with its two neighbouring solids. In rev-vdW-DF2's tests of this slab with Cl, CO and an adatom, a finer k-mesh than the energies' moved an energy of adsorption by up to 0.04 eV (2.3%), a wider cell (where the site was the same) by 0.009 eV (0.5%), and more held layers by 0.06 eV (3.7%), where the percentages are of those energies' mean size.", "method": "Plane-wave PAW DFT. rev-vdW-DF2 made the structures and vibrations, from starts that learned potentials proposed, and r²SCAN+rVV10, optB88-vdW and RPBE are single points on those structures. optB88-vdW is close kin to rev-vdW-DF2, so their agreement shows little, and RPBE has no dispersion, so it binds large fragments too weakly. A star marks what is adsorbed. Each fragment is alone in its cell on a clean face, where a film that grows is crowded and rough. Energies are electronic, with no zero-point energy unless they say so. The slab is Al32Rh32, with its lowest 32 atoms held, in a cell of 1.01 nm² by 22.5 Å, with a dipole correction. Its k-mesh is 2×2 shifted for structures and 3×3 for energies, which are extrapolated from a Gaussian smearing of 0.2 eV. Each energy had a search for lower electronic states. rev-vdW-DF2's also tested for a magnet, and the other methods have spin only where it found one. Free molecules and solids were relaxed in rev-vdW-DF2 too, in cells and meshes of their own, and each method has one cutoff for them and the slab. Atoms count as bonded within 1.22 times the sum of their covalent radii plus 0.1 Å, and hollows of different stacking aren't told apart. Wavenumbers are with the slab held still, so by the reduced mass the stretch of a bond to one of its atoms is too low, by up to about half where that atom is much the lighter.", "search": "The learned potential PET-MAD relaxed 32 starts, which were made by docking it at random sites. It then tried 16 changes to the lowest. Another learned potential relaxed 48 more starts. DFT relaxed 5 of the proposed structures.", "known_errors": ["Against 9 binding energies of H, O and small molecules on Ru, Rh and Ir, derived from measurements, the mean absolute error was 0.33 eV (29% of the mean size) in rev-vdW-DF2, 0.49 (43%) in r²SCAN+rVV10, 0.33 (29%) in optB88-vdW and 0.29 (25%) in RPBE. In rev-vdW-DF2, all of them were too strong. RPBE's error is mostly that of NH₃ and two alkanes, which it binds too weakly or not at all. In rev-vdW-DF2, 7 differences between them of over 0.2 eV (0.61 on average) were 25% off, and 100% had the right sign. So rev-vdW-DF2 missed our pass mark (0.2 eV and 25%, with differences under 50% off and 85% right in sign). Trends between faces are barely tested. No measured case had a halogen, a precursor or a large ligand, or was on Mo or a compound.", "A random 75 early fragments were searched again, about three times as hard and from another seed. In rev-vdW-DF2 that found a state over 0.1 eV lower (3% of a mean formation energy) in 6 of them, by at most 0.8 eV. The larger ones among them had had about 50 to 65 starts on PET-MAD, where later ones have 112."], "first_starts_that_became_something_else_on_PET-MAD": {"Cl* + H*": 24}, "adsorption_energy_eV": {"reaction": "HCl(g) → HCl*", "rev-vdW-DF2": -0.25, "r²SCAN+rVV10": -0.26, "optB88-vdW": -0.28, "RPBE": 0.01, "range": "0.29 eV, 145% of their mean size (0.03 eV without RPBE)", "signs": "too near zero to tell"}, "desorption": {"about": "Whole, by detailed balance with an ideal gas, assuming that every collision sticks with no barrier, on 15 sites a nm². It may react sooner. The adsorbate's atoms vibrate harmonically on a rigid slab, with imaginary modes and those under 50 cm⁻¹ raised to that, which understates the entropy of what is loosely bound.", "°C": [200, 300, 400], "rev-vdW-DF2_zero_point_change_on_adsorbing_eV": -0.0, "free_energy_of_adsorption_at_10_Pa_eV": {"rev-vdW-DF2": [0.67, 0.86, 1.05], "r²SCAN+rVV10": [0.67, 0.85, 1.04], "optB88-vdW": [0.64, 0.83, 1.01]}, "log10_rate_constant_per_s": {"rev-vdW-DF2": [11.3, 11.6, 11.9], "r²SCAN+rVV10": [11.2, 11.6, 11.8], "optB88-vdW": [10.9, 11.4, 11.6], "range": [0.4, 0.2, 0.3]}, "unbound_at_this_structure_or_too_weakly_bound_for_a_rate_in": ["RPBE"]}, "in_rev-vdW-DF2": {"bonded": "no bond to the slab", "bonds_to_the_slab_Å": "none, and the nearest contact is 2.27 Å", "own_bonds_Å": {"Cl1–H2": 1.33}, "bader_charge_e": -0.11, "bader_charges_e": {"Cl1": -0.34, "H2": 0.23}, "work_function_eV": {"clean": 5.05, "with_it": 5.5}, "largest_move_of_a_slab_atom_Å": 0.01, "wavenumbers_cm-1": "8 15 72 174 233 2240", "poses_and_their_eV_above_it_on_the_structures_mesh": [["no bond to the slab", 0.0], ["Cl to 1 Rh", 0.06]], "structure_Å": "Cl1 0.00 0.00 3.42; H2 0.00 -0.02 2.08"}, "doubts": ["Some of these results are doubtful; see the notes after them."], "notes_on_the_results": {"doubts": ["In DFT 1 of its 5 starts didn't stay whole, and the lowest of those became Cl* + H*, so this minimum may be a high and short-lived one, whose energy is no guide to how strongly the face binds it."]}, "run_times": ["a search for a fragment's poses with the learned potential PET-MAD (66 atoms): 114 s on 16 vCPUs (AMD EPYC).", "relaxations with a learned potential, and not DFT (66 atoms): 5 s on one shared H100.", "rev-vdW-DF2 relaxation of a slab, 6 runs (64 to 66 atoms): 21 to 214 s each on 16 vCPUs (AMD EPYC, Intel Xeon).", "rev-vdW-DF2 single point on a slab, with a search for lower electronic states, 3 runs (64 to 66 atoms): 12 to 360 s each on 16 vCPUs (AMD EPYC, Intel Xeon).", "r²SCAN+rVV10 single point on a slab, with a search for lower electronic states, 2 runs (64 to 66 atoms): 55 to 91 s each on 16 vCPUs (AMD EPYC).", "optB88-vdW single point on a slab, with a search for lower electronic states, 2 runs (64 to 66 atoms): 19 to 29 s each on 16 vCPUs (AMD EPYC).", "RPBE single point on a slab, with a search for lower electronic states, 2 runs (64 to 66 atoms): 16 to 32 s each on 16 vCPUs (AMD EPYC).", "rev-vdW-DF2 force constants of an adsorbate by finite differences in the DFT code (66 atoms): 89 s on 16 vCPUs (AMD EPYC)."]}